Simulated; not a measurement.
{"defect": "As in place of Ga (an antisite)", "place": "2.3 Å into the In₀.₅Ga₀.₅As from interface 1, the (001) interface of In₀.₅Ga₀.₅As under InP", "stack": "In₀.₅Ga₀.₅As on InP(001)", "series": ["As on the Ga site of In₀.₅Ga₀.₅As in a stack of In₀.₅Ga₀.₅As on InP(001), by its depth at interface 1, the (001) interface of In₀.₅Ga₀.₅As under InP"], "model": "The clean cell has 192 atoms and is 11.8 × 11.8 Å in the plane. It repeats 19 Å of In₀.₅Ga₀.₅As and 16 Å of InP, with no vacuum. The cell is a coherent (001) superlattice of 19 Å of In₀.₅Ga₀.₅As and 16 Å of InP, with InP's r²SCAN lattice constant in the plane (a = 5.907 Å). The In₀.₅Ga₀.₅As is stretched by 0.3%. An alloy is ordered, so that each site's four neighbours have their sublattice's mean composition, and its band edges differ somewhat from a random one's. Both interfaces have In–As bonds. It was built from the ideal lattices, and r²SCAN relaxed its atoms and its period.", "method": "Plane-wave PAW DFT in our DFT code, with waves that fade out about a cutoff of 510 eV and end at 561, the one k-point (¼, ¼, ¼) and 0.01 eV of Gaussian smearing. The meta-GGA r²SCAN and the screened hybrid HSE06 each relaxed all the atoms, at a fixed lattice. The learned potential PET-MAD, which knows no charge, relaxed 46 starts near this site and proposed 16 forms. Rough neutral single points, and then the relaxed states' orbitals, suggested which charges could be stable with the Fermi level between about -0.2 and 1.2 eV on HSE06's scale below. No charge past ±4 was tried, nor past ±2 in a cell that differs from the clean one only by an O atom or an added H. r²SCAN relaxed the likeliest forms, and some that were built by rule, with the charge +2, +1, 0, −1 or −2. In each charge that it held, it also relaxed any new form among the lowest two that another learned potential found from those forms and 32 or more distortions. That search had two rounds, whose starts and forms are counted together, repeats included. The second had more and other distortions, and handed up to twice as many forms to r²SCAN. HSE06 relaxed the lowest of them and further starts, with the charge +2, +1, 0, −1 or −2. Each charge's lowest state was then solved again, in every functional, with a free spin and a search for lower electronic states. A charge counts only if it stays at the defect. Its periodic images are removed by this study's own solution of Komsa and Pasquarello's model, with a Gaussian charge and a fitted dipole between layers of calculated permittivity, lined up at the far atoms. As a check, HSE06 relaxed each state again in a cell of twice the area, without that search. A layer's band edges are calculated apart, in the same functional on a k-mesh, and lined up by the potential at its inner atoms. They are the bulk material's, and lack a thin layer's confinement, though a monolayer's are those of the lone sheet. A crystal's have r²SCAN's shift from spin–orbit coupling, which nothing else has, and a glass's lie in the tails of its bands. No energy has vibrations or temperature.", "known_errors": "Against 10 measured levels of dangling bonds at Si and SiC under SiO₂, HSE06 was 0.58 eV off on average (28% of the gap). That failed our check, as it did no better between like cases than predicting no change. On Si its +1/0 levels were on average 0.31 eV too low (28%), and its 0/−1 levels 0.13 eV too high (12%). On SiC those of a C adatom over a second-layer C, which may not be the measured centre, were 2.01 eV too high (62%). Against 46 measured levels of main-group defects in bulk crystals, placed in the middle of such stacks' channels, HSE06 gave a value for 43, and was 0.13 eV off on average (7% of the gap). That missed our marks, but beat predicting no change between like cases. Against 24 measured levels of transition metals placed likewise, HSE06 was 0.18 eV off on average (13% of the gap). That passed our check. Against 7 measured valence offsets of heterojunctions, HSE06 was 0.12 eV off on average (23% of their size). That missed our marks, but beat predicting no change between like cases. HSE06's isotropic hyperfine couplings were a median of 22% from 9 measured ones. That missed our marks, but beat predicting no change between like cases. This stack's HSE06 barrier for holes from In₀.₅Ga₀.₅As into InP, as a mean over its interfaces, is 0.11 eV (33%) over the median of 3 laboratories' measurements. A 4×4 k-mesh moved r²SCAN's formation energies of seven defects by up to 0.03 eV (about 1%) in a stack on Si that is 12 Å wide, and a Si vacancy's by 0.18 eV (about 5%) in one of 11 Å. The search for forms had one round unless the method says two, and it can miss a lower one, above all in a glass. After one round, a harder search put some charge over 0.1 eV lower in r²SCAN in 18 of 70 random defects, by 0.55 eV on average (19% of those formation energies) and up to 1.3. After two, a third round did so in 8 of 50 others, by 0.47 eV on average (23% of those formation energies) and up to 1.0. A state with fewer than two unpaired electrons had our DFT code's light search for lower electronic states, and its standard one lowered none of 180 such states. In 139 defects, VASP's r²SCAN levels on the same structures differed by 0.02 eV on average (0.8% of the first layer's HSE06 gap).", "conventions": "Edges, levels and orbitals count from each functional's own valence edge of In₀.₅Ga₀.₅As, where that layer comes nearest to the defect. A formation energy has the Fermi level there, and exchanges atoms with grey As and α-Ga. A solid element has its r²SCAN structure, with rVV10 for As, a dense k-mesh, and no spin unless it's Cr, Mn, Fe, Co or Ni. A hybrid's energy for a metal is a doubtful zero, as the program often warned there of an unstable state, and its search lowered Co and Ni by 0.1 to 0.3 eV an atom. Atoms keep their numbers in the clean stack. The near atoms' places count from the defect's centre, with z across the layers. Each is at its periodic image nearest that, so a bond may cross the cell's edge. An IAO charge is an atom's charge in our DFT code's intrinsic atomic orbitals. A distortion includes any shift of whole layers against each other, which so small a cell can exaggerate.", "the_site_in_the_clean_stack_in_HSE06": {"atoms": [{"atom": "Ga95", "bonds_angstrom": ["As 2.476", "As 2.477", "As 2.484", "As 2.484"], "bond_angles_degrees": [105.9, 108.7, 108.8, 109.5, 112.0, 112.0], "iao_charge": 0.11}]}, "band_edges_eV": {"HSE06": {"In₀.₅Ga₀.₅As": {"valence": 0.0, "conduction": 0.51}, "InP": {"valence": -0.46, "conduction": 0.86}}, "HISS": {"In₀.₅Ga₀.₅As": {"valence": 0.0, "conduction": 0.83}, "InP": {"valence": -0.5, "conduction": 1.2}}, "TASK": {"In₀.₅Ga₀.₅As": {"valence": 0.0, "conduction": 0.82}, "InP": {"valence": -0.47, "conduction": 1.31}}, "r²SCAN": {"In₀.₅Ga₀.₅As": {"valence": 0.0, "conduction": 0.19}, "InP": {"valence": -0.42, "conduction": 0.58}}, "G₀W₀ from HSE06, in the bulk crystal, on HSE06's scale, with no like correction to the defect's levels": {"known_error": "G₀W₀'s edges aren't shown to be better than the hybrids'. It has no vertex terms or vibrations, its gap of Si is 1.41 eV, or 26% over the 1.12 measured at room temperature, and a start from r²SCAN made seven crystals' gaps 6 to 15% narrower.", "In₀.₅Ga₀.₅As": {"valence": -0.54, "conduction": 0.13}, "InP": {"valence": -1.03, "conduction": 0.44}}}, "lowest held charges as the Fermi level rises through the gap of In₀.₅Ga₀.₅As": {"HSE06": ["+2", "+1", "0"], "HISS": ["+2", "+1", "0"], "TASK": ["+2", "+1", "0"], "r²SCAN": ["+1"]}, "charge_transition_levels": [{"charges": "+2/+1", "eV": {"HSE06": 0.17, "HISS": 0.31, "TASK": 0.1, "r²SCAN": -0.07}, "against In₀.₅Ga₀.₅As": {"in the gap": ["HSE06", "HISS", "TASK"], "under the valence edge": ["r²SCAN"]}, "in_HSE06": {"both_charges_can_be_the_lowest": true, "mass_weighted_distortion_angstrom_root_u": 2.2, "from the edges of In₀.₅Ga₀.₅As, eV": {"over_valence": 0.17, "under_conduction": 0.35}, "from the edges of InP, eV": {"over_valence": 0.63, "under_conduction": 0.69}, "at the fixed atoms of charge +2": {"vertical_level_eV": 0.35, "relaxation_energy_eV": 0.18}, "at the fixed atoms of charge +1": {"vertical_level_eV": 0.0, "relaxation_energy_eV": 0.17}, "eV in a cell of twice the area": 0.19}}, {"charges": "+1/0", "eV": {"HSE06": 0.46, "HISS": 0.64, "TASK": 0.43, "r²SCAN": 0.24}, "against In₀.₅Ga₀.₅As": {"in the gap": ["HSE06", "HISS", "TASK"], "over the conduction edge": ["r²SCAN"]}, "in_HSE06": {"both_charges_can_be_the_lowest": true, "mass_weighted_distortion_angstrom_root_u": 1.9, "from the edges of In₀.₅Ga₀.₅As, eV": {"over_valence": 0.46, "under_conduction": 0.05}, "from the edges of InP, eV": {"over_valence": 0.93, "under_conduction": 0.39}, "at the fixed atoms of charge +1": {"vertical_level_eV": 0.59, "relaxation_energy_eV": 0.13}, "at the fixed atoms of charge 0": {"vertical_level_eV": 0.34, "relaxation_energy_eV": 0.13}, "eV in a cell of twice the area": 0.5}}], "U = E(q+1) + E(q−1) − 2E(q), in eV, by q": {"+1": {"HSE06": 0.29, "HISS": 0.33, "TASK": 0.33, "r²SCAN": 0.31}, "0": {"r²SCAN": 0.9}}, "charge_states": [{"charge": "+2", "formation_energy_eV": {"HSE06": 1.66, "HISS": 1.56, "r²SCAN": 2.03}, "in_HSE06": {"net_spin_moment_mu_B": 0, "atoms": [{"atom": "As193", "bonds_angstrom": {"As103": 2.468, "As100": 2.469, "As88": 2.489, "As83": 2.489}, "bond_angles_degrees": [106.9, 108.6, 109.0, 109.0, 111.6, 111.7], "iao_charge": 0.34}], "new_bonds_angstrom": {"As83–As193": 2.49, "As88–As193": 2.49, "As100–As193": 2.47, "As103–As193": 2.47}, "largest_move_of_a_host_atom_angstrom": {"within 5 Å": 0.08, "beyond": 0.05}, "localised_orbitals": [{"eV": 0.32, "spin": "both", "filling": 0.0, "share_on_the_near_atoms": 0.72, "largest_shares": {"As83": 0.13, "As88": 0.13, "As193": 0.11, "As100": 0.1}}], "included_correction_for_periodic_images_eV": 0.1, "near_atoms_angstrom": {"As193": [0.0, 0.0, 0.03], "As88": [1.37, -1.49, -1.42], "As83": [-1.36, 1.5, -1.42], "As100": [-1.42, -1.38, 1.5], "As103": [1.42, 1.39, 1.5], "In75": [-2.98, -0.06, -2.9], "In73": [2.98, 0.06, -2.9], "Ga80": [-0.07, -2.96, -2.95], "Ga79": [0.07, 2.97, -2.95], "In90": [2.98, -2.97, 0.13], "In91": [-2.98, 2.98, 0.13], "In92": [-2.98, -2.98, 0.02], "In89": [2.99, 2.98, 0.02], "In112": [0.06, -2.98, 3.1], "In111": [-0.06, 2.98, 3.1], "In107": [-2.97, 0.06, 3.14], "In105": [2.98, -0.06, 3.14]}}, "change of HSE06's formation energy in a cell of twice the area, eV": 0.0}, {"charge": "+1", "formation_energy_eV": {"HSE06": 1.83, "HISS": 1.87, "r²SCAN": 1.96}, "in_HSE06": {"net_spin_moment_mu_B": 1, "atoms": [{"atom": "As193", "bonds_angstrom": {"As100": 2.52, "As103": 2.521, "As83": 2.582, "As88": 2.583}, "bond_angles_degrees": [105.0, 108.7, 108.7, 110.3, 112.1, 112.1], "iao_charge": 0.26}], "new_bonds_angstrom": {"As83–As193": 2.58, "As88–As193": 2.58, "As100–As193": 2.52, "As103–As193": 2.52}, "largest_move_of_a_host_atom_angstrom": {"within 5 Å": 0.1, "beyond": 0.03}, "hirshfeld_spins": {"As83": 0.17, "As88": 0.17, "As100": 0.11, "As103": 0.11}, "hyperfine_couplings_MHz": [{"atom": "As193", "isotope": "As-75", "isotropic": 2615.9, "principal_values": [2600.6, 2620.8, 2626.2]}, {"atom": "As88", "isotope": "As-75", "isotropic": 251.5, "principal_values": [189.0, 190.9, 374.7]}, {"atom": "As83", "isotope": "As-75", "isotropic": 250.2, "principal_values": [187.9, 189.7, 372.9]}, {"atom": "As103", "isotope": "As-75", "isotropic": 111.6, "principal_values": [72.3, 73.9, 188.6]}], "localised_orbitals": [{"eV": 0.01, "spin": "up", "filling": 1.0, "share_on_the_near_atoms": 0.72, "largest_shares": {"As88": 0.15, "As83": 0.15, "As193": 0.11, "As103": 0.1}}, {"eV": 0.58, "spin": "down", "filling": 0.0, "share_on_the_near_atoms": 0.71, "largest_shares": {"As83": 0.14, "As88": 0.14, "As193": 0.1, "As103": 0.1}}], "included_correction_for_periodic_images_eV": 0.02, "near_atoms_angstrom": {"As193": [0.0, 0.0, 0.01], "As100": [-1.42, -1.4, 1.55], "As103": [1.43, 1.41, 1.55], "As88": [1.42, -1.57, -1.46], "As83": [-1.42, 1.58, -1.46], "In75": [-2.97, -0.02, -2.89], "In73": [2.98, 0.02, -2.89], "In92": [-2.96, -2.96, 0.04], "In89": [2.97, 2.97, 0.04], "Ga80": [-0.02, -2.98, -2.96], "Ga79": [0.02, 2.98, -2.96], "In90": [2.99, -2.99, 0.11], "In91": [-2.99, 2.99, 0.11], "In112": [0.04, -2.98, 3.1], "In111": [-0.04, 2.99, 3.1], "In107": [-2.97, 0.04, 3.14], "In105": [2.98, -0.04, 3.14]}}, "change of HSE06's formation energy in a cell of twice the area, eV": 0.02}, {"charge": "0", "formation_energy_eV": {"HSE06": 2.29, "HISS": 2.51, "r²SCAN": 2.2}, "in_HSE06": {"net_spin_moment_mu_B": 0, "atoms": [{"atom": "As193", "bonds_angstrom": {"As100": 2.562, "As103": 2.563, "As83": 2.646, "As88": 2.647}, "bond_angles_degrees": [103.4, 108.3, 108.4, 111.1, 112.6, 112.8], "iao_charge": 0.22}], "new_bonds_angstrom": {"As83–As193": 2.65, "As88–As193": 2.65, "As100–As193": 2.56, "As103–As193": 2.56}, "largest_move_of_a_host_atom_angstrom": {"within 5 Å": 0.17, "beyond": 0.06}, "localised_orbitals": [{"eV": 0.35, "spin": "both", "filling": 1.0, "share_on_the_near_atoms": 0.73, "largest_shares": {"As88": 0.15, "As83": 0.15, "As193": 0.1, "As103": 0.09}}], "included_correction_for_periodic_images_eV": 0.0, "near_atoms_angstrom": {"As193": [0.0, 0.0, 0.0], "As100": [-1.43, -1.41, 1.59], "As103": [1.43, 1.41, 1.59], "As83": [-1.45, 1.63, -1.5], "As88": [1.45, -1.63, -1.5], "In73": [2.96, -0.02, -2.89], "In75": [-2.97, 0.02, -2.89], "In89": [2.94, 2.95, 0.07], "In92": [-2.95, -2.95, 0.07], "Ga79": [-0.02, 3.0, -2.97], "Ga80": [0.02, -3.0, -2.97], "In90": [2.99, -3.0, 0.08], "In91": [-3.0, 3.0, 0.08], "In111": [-0.03, 2.99, 3.1], "In112": [0.02, -2.99, 3.1], "In105": [2.98, -0.02, 3.14], "In107": [-2.98, 0.02, 3.14]}}, "change of HSE06's formation energy in a cell of twice the area, eV": 0.06, "higher_forms_without_the_electronic_search": {"r²SCAN": [{"eV_higher": 0.35, "net_spin_moment_mu_B": 0, "new_bonds_angstrom": {"As83–As193": 2.47, "As88–As193": 2.5, "As103–As193": 2.47}}, {"eV_higher": 0.42, "net_spin_moment_mu_B": 0, "new_bonds_angstrom": {"As83–As193": 2.49, "As100–As193": 2.47, "As103–As193": 2.45}}]}}], "HSE06's levels beyond that range, without the electronic search, eV": {"0/−1": 1.4, "0/−2": 1.41}, "agreement_of_the_functionals": {"formation_energies_of_one_sign": "3 of 3"}, "run_times": ["r²SCAN relaxation in our DFT code, 16 runs (192 atoms): 85 to 1,477 s each on 16 vCPUs (AMD EPYC, Intel Xeon, Intel Xeon 6975P-C).", "search of the defect's forms with the learned potential PET-MAD, 2 runs (192 atoms): 83 to 152 s each on 16 vCPUs (AMD EPYC).", "r²SCAN single point with a search for lower states in our DFT code, 6 runs (192 atoms): 127 to 327 s each on 32 vCPUs (AMD EPYC, AMD EPYC 9755, Intel Xeon).", "r²SCAN rough single points on the proposed forms in our DFT code, 3 runs (192 atoms): 211 to 277 s each on 16 vCPUs (AMD EPYC, Intel Xeon).", "r²SCAN relaxation in our DFT code, 12 runs (192 atoms): 172 to 529 s each on 32 vCPUs (AMD EPYC, AMD EPYC 9755, Intel Xeon).", "relaxations with a learned potential, and not DFT, 10 runs (192 atoms): 2 to 9 s each on one shared H100.", "HSE06 relaxation in our DFT code, 7 runs (192 atoms): 293 to 1,714 s each on 32 vCPUs (AMD EPYC, Intel Xeon).", "HSE06 single point with a search for lower states in our DFT code (192 atoms): 58 s on one H200.", "HSE06 single point with a search for lower states in our DFT code, 7 runs (192 atoms): 60 to 80 s each on one H100.", "HISS single point with a search for lower states in our DFT code, 4 runs (192 atoms): 78 to 92 s each on one H100.", "TASK single point with a search for lower states in our DFT code, 3 runs (192 atoms): 18 to 21 s each on one H100.", "TASK single point with a search for lower states in our DFT code (192 atoms): 143 s on 32 vCPUs (AMD EPYC).", "HSE06 relaxation in our DFT code, 4 runs (384 atoms): 62 to 117 s each on one H100."]}